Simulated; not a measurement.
{"formula": "RbTiO(AsO4)", "space_group": "Pna2_1", "property": "refractive index and optical absorption", "method": {"name": "r²SCAN by independent particles, moved to HSE06's gap, without excitons, local fields, phonons or spin–orbit coupling", "program": "dft", "known_error": "In our tests on 54 crystals with direct gaps over 1.2 eV, it missed the refractive index measured below the gap by 3% on average, while Abbe numbers were about a quarter too high, and absorption near the edge was often only half the measured."}, "notes": ["The onsets share the error of HSE06's gap. In our tests on 35 oxides of early transition metals to which it gave over 4 eV, HSE06's gap was always wider than the measured one, mostly an edge of absorption, by 1.0 eV on average.", "The remaining notes are on the crystal's structure and ground state.", "In a wide-gap oxide of Ti, V, Nb, Ta, Mo or W, the gap in r²SCAN is typically 0 to 15% below the measured edge of absorption, by our tests."], "values": {"refractive_index_at_long_wavelengths": 1.84, "electronic_permittivity": 3.4, "refractive_index_at_589_nm": 1.89, "refractive_index_at_589_nm_by_polarisation": {"along a": 1.87, "along b": 1.86, "along c": 1.93}, "birefringence_at_long_wavelengths": 0.059, "birefringence_at_589_nm": 0.069, "abbe_number": 28, "onset_of_direct_absorption_at_1_per_μm_eV": 4.86, "onset_above_band_gap_eV": 0.02, "onset_of_direct_absorption_at_10_per_μm_eV": 4.95, "direct_absorption_at_589_nm_per_μm": 0, "efficiency_of_an_ideal_solar_cell_0.5_μm_thick_by_direct_absorption_percent": 0.0}, "measured": ["The measured birefringence is 0.0782, for light of 1,064 nm (quoted by Zhou et al., Light: Science & Applications, 2023).", "Measured: refractive index 1.8379 (at 633 nm, middle principal value).", "Measured: refractive index 1.8114 (single crystal, at 1064 nm, middle principal value, 293 K).", "Measured: refractive index 1.8041 (single crystal, at 1064 nm, least principal value, 293 K).", "Measured: refractive index 1.885 (orthorhombic, single crystal, at 1064 nm, greatest principal value).", "Measured: refractive index 1.9185 (single crystal, at 632.8 nm, greatest principal value, 293 K).", "Measured: refractive index 1.8808 (single crystal, at 1064 nm, greatest principal value, 293 K).", "Measured: refractive index 1.804 (orthorhombic, single crystal, at 1064 nm, least principal value).", "Measured: refractive index 1.8476 (single crystal, at 532 nm, least principal value, 293 K).", "Measured: size of the birefringence 0.0782 (at 1064 nm)."], "structure": {"cell": {"a": 13.274, "b": 6.7, "c": 10.761}, "sites": [["Rb", "4a", 0.1098, 0.1922, 0], ["Rb", "4a", 0.1182, 0.782, 0.2475], ["Ti", "4a", 0.128, 0.5043, 0.5678], ["Ti", "4a", 0.2473, 0.7649, 0.8186], ["As", "4a", 0.0005, 0.3312, 0.313], ["As", "4a", 0.1797, 0.0066, 0.5604], ["O", "4a", 0.0104, 0.537, 0.6795], ["O", "4a", 0.0129, 0.4925, 0.43], ["O", "4a", 0.1003, 0.8208, 0.8348], ["O", "4a", 0.1047, 0.1887, 0.2921], ["O", "4a", 0.1073, 0.2061, 0.5928], ["O", "4a", 0.1096, 0.8053, 0.5242], ["O", "4a", 0.2178, 0.5624, 0.6828], ["O", "4a", 0.2178, 0.4495, 0.4335], ["O", "4a", 0.2414, 0.5441, 0.9382], ["O", "4a", 0.2429, 0.4618, 0.1819]], "relaxed_in": "r²SCAN", "starting_structure": "a measured one from the Crystallography Open Database"}, "ground_state": {"method": "r²SCAN", "program": "dft", "energy_above_hull_meV_per_atom": 0, "magnetic_order": "none"}, "notes_on_the_results": {"notes": ["Every transition is moved up by 1.23 eV, which makes the least direct gap 4.84 eV, as in HSE06. That is also its band gap.", "The transition across r²SCAN's least direct gap, at Γ, is weak: its Kane energy 2|p|²/m is 0.25 eV, as a mean over polarisations (0.00 along a, 0.00 along b and 0.75 along c). The first transition at that point whose mean Kane energy is 1 eV or more lies 0.55 eV higher.", "Some polarisation reaches 1 per μm at 4.84 eV, and at 4.95 eV all of them do, a spread of 0.11 eV. By axis, it is first reached at 4.95 eV along a, 4.88 eV along b and 4.84 eV along c.", "Up to 12 eV, the mean ε₂, smoothed by 0.1 eV, has peaks of 3.9 at 5.7 eV and 2.8 at 8.5 eV."]}, "run_times": {"this_property": ["HSE06 single point with band energies (64 atoms, 8 k-points, bands at 5 k-points): 3.2 min on 32 vCPUs (Intel Xeon).", "r²SCAN single point with independent-particle optics (64 atoms, 24 k-points, 12-point k-mesh for the optics, 503 bands, k·p interpolation between the k-points): 6.5 min on 16 vCPUs (Intel Xeon).", "r²SCAN single point with independent-particle optics (64 atoms, 24 k-points, 1 k-point for the optics, 152 empty bands): 3.9 min on 16 vCPUs (Intel Xeon).", "Together these used 4.5 vCPU-hours."]}}